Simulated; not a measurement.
{"formula": "CrS2", "space_group": "P6_3/mmc", "property": "infrared spectrum", "method": {"name": "r²SCAN+rVV10, from the harmonic vibrations at Γ and the Born charges, with those charges from Berry phases, and with the electronic permittivity in PBEsol+U (U = 2.8 eV on Cr)", "program": "dft", "known_error": "In our tests of r²SCAN on 200 measured infrared and Raman lines of 41 crystals, half of the frequencies were within 1.6% and nine in ten within 7%, soft ones worst, but no intensity was compared with a measurement; none of those tests was on a magnet."}, "notes": ["Only a few kinds of bond are examined in naming a mode's motion, so it may also stretch others.", "The magnetic order has less symmetry than the atoms, and the modes are averaged over its domains, so any splitting that it causes is left out.", "The lines are at their harmonic, transverse frequencies. Stability away from Γ wasn't calculated. Intensities are areas, averaged over directions and for a mole of the formula as it's written. A relative one has the largest as 100, and is null where symmetry forbids the line. Brackets give the direction of the field that is absorbed. Only the main shares of the kinetic energy are given.", "The remaining notes are on the crystal's structure and ground state.", "Without a U, the gap in r²SCAN+rVV10 of a compound with moments on an open d shell can be several times too narrow.", "r²SCAN+rVV10 can choose the wrong magnetic order, or give one to a crystal that really has none."], "caution": "Some of these results are doubtful; see the notes after them.", "values": {"infrared_active_lines": 2, "strongest_line_cm-1": 399, "its_intensity_km_per_mol": 260, "total_intensity_km_per_mol": 262, "highest_polar_longitudinal_frequency_cm-1": 460, "lines": [{"frequency_cm-1": 28, "symmetry": "E2g", "relative_intensity": null, "raman_active": true, "kinetic_energy": "S 55%, Cr 45%"}, {"frequency_cm-1": 56, "symmetry": "B1g", "relative_intensity": null, "raman_active": false, "kinetic_energy": "S 53%, Cr 47%"}, {"frequency_cm-1": 247, "symmetry": "E2u", "relative_intensity": null, "raman_active": false, "kinetic_energy": "S 100%"}, {"frequency_cm-1": 250, "symmetry": "E1g", "relative_intensity": null, "raman_active": true, "kinetic_energy": "S 100%"}, {"frequency_cm-1": 363, "symmetry": "B2u", "relative_intensity": null, "raman_active": false, "kinetic_energy": "S 100%"}, {"frequency_cm-1": 372, "symmetry": "A1g", "relative_intensity": null, "raman_active": true, "kinetic_energy": "S 100%"}, {"frequency_cm-1": 399, "symmetry": "E1u (⊥ c)", "relative_intensity": 100, "raman_active": false, "kinetic_energy": "Cr 55%, S 45%", "motion": "stretches Cr–S"}, {"frequency_cm-1": 399, "symmetry": "E2g", "relative_intensity": null, "raman_active": true, "kinetic_energy": "Cr 55%, S 45%", "motion": "stretches Cr–S"}, {"frequency_cm-1": 460, "symmetry": "A2u (∥ c)", "relative_intensity": 0, "raman_active": false, "kinetic_energy": "Cr 55%, S 45%", "motion": "stretches Cr–S"}, {"frequency_cm-1": 464, "symmetry": "B1g", "relative_intensity": null, "raman_active": false, "kinetic_energy": "Cr 53%, S 47%", "motion": "stretches Cr–S"}]}, "structure": {"cell": {"a": 3.113, "c": 12.157}, "sites": [["Cr", "2b", 0, 0, 0.25], ["S", "4f", "1/3", "2/3", 0.1305]], "relaxed_in": "r²SCAN+rVV10", "starting_structure": "a calculated one from the Alexandria database"}, "ground_state": {"method": "r²SCAN+rVV10", "program": "dft", "energy_above_hull_meV_per_atom": 179, "magnetic_order": "antiferromagnetic"}, "notes_on_the_results": {"notes": ["HSE06 gave no electronic permittivity. The response to a field didn't converge with the k-points of our usual mesh, and no finer one was run. So PBEsol stood in for HSE06, with a U of 2.8 eV on Cr. In our tests PBEsol+U's value was 8 to 34% above HSE06's in seven magnets, and 81% in one with a narrow gap, so it doesn't compare well with another crystal's in HSE06.", "By symmetry, the optical modes are A1g + E1g + 2E2g, seen in Raman spectra alone; A2u + E1u, seen in infrared spectra alone; and 2B1g + B2u + E2u, seen in neither.", "The Born charges, as means over directions and each element's atoms, are −1.39 for Cr and 0.70 for S. A line's dipole needn't follow from the mean Born charges, since their principal values run from −1.96 to −0.26 for Cr and from 0.13 to 0.98 for S.", "The remaining notes are on the crystal's structure and ground state.", "Another structure of this formula, one from the Materials Project in space group P-3m1, lies 58 meV per atom below the crystal.", "A non-collinear magnetic order, of which none was calculated, is likely to be lower.", "In its magnetic order, a distortion strains the crystal by up to 0.4%, which is averaged out in the structure that is given."]}, "run_times": {"this_property": ["r²SCAN+rVV10 finite-difference Γ-point phonons with their ground state (24 atoms, 60 k-points, spin-polarised): 2.3 min on 16 vCPUs (AMD EPYC).", "r²SCAN+rVV10 single point with Berry-phase polarisation, 11 runs (24 atoms, 126 k-points, spin-polarised): 18 s to 1.9 min each on 16 vCPUs, summing to 15 min.", "HSE06 single point (24 atoms, 24 k-points, spin-polarised): 78 s on 16 vCPUs (Intel Xeon).", "HSE06 DFPT permittivity and Born charges with their ground state (24 atoms, 24 k-points, spin-polarised): 2.7 h on 32 vCPUs (Intel Xeon).", "PBEsol+U single point, 12 runs (24 atoms, spin-polarised): from 14 s (18 k-points, light settings) to 41 s (24 k-points) on 4 vCPUs (Intel Xeon), summing to 5.2 min.", "PBEsol+U single point (24 atoms, 100 k-points, spin-polarised): 16 s on 16 vCPUs (Intel Xeon).", "PBEsol+U search for the lowest filling of the orbitals, 2 runs (24 atoms, 8 k-points, spin-polarised, light settings): 23 to 29 s each on 4 vCPUs (Intel Xeon).", "PBEsol+U single point with band energies, 3 runs (24 atoms, 100 k-points, spin-polarised): from 8 s (bands at 20 k-points) to 49 s (bands at 88 k-points) on 16 vCPUs, summing to 89 s.", "PBEsol+U DFPT permittivity and Born charges with their ground state (24 atoms, 100 k-points, 288-point k-mesh for the density and further k-points of its own for the field's response, spin-polarised): 3.4 min on 32 vCPUs (Intel Xeon).", "Together these used 94 vCPU-hours."]}}